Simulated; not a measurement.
{"step": "Ta(CH3O)5* → Ta(CH3O)4* + CH3O*", "face": "ε-TaN(10-11)", "about": "Part of a network of reactions for the thermal atomic layer deposition of TaN on itself. The slab was cut from the crystal at rev-vdW-DF2's lattice (a = 5.210, c = 2.913 Å), and is 9.2 Å thick, with its lowest 58% of atoms held and N outermost. In rev-vdW-DF2 it had the lowest surface energy of 12 endings with the film's own formula, of 4 low-index faces that aren't polar, each in its smallest cell. In rev-vdW-DF2's tests of this slab with Cl, CO and an adatom, a finer k-mesh than the energies' moved an energy of adsorption by up to 0.02 eV (0.7%), a wider cell (where the site was the same) by 0.006 eV (0.3%), and more held layers by 0.03 eV (1.1%), where the percentages are of those energies' mean size. Vibrations are taken on a rigid slab, so by the reduced mass the stretch of a bond to one of its N, other than H's, can be a quarter or more too low. The film is taken to be this form of the crystal, though it may grow in another, or be amorphous.", "method": "Plane-wave PAW DFT in our DFT code. rev-vdW-DF2 made the structures and vibrations, from starts that learned potentials proposed, and r²SCAN+rVV10, optB88-vdW and RPBE are single points on those structures. optB88-vdW is close kin to rev-vdW-DF2, so their agreement shows little, and RPBE has no dispersion, so it binds large fragments too weakly. A star marks what is adsorbed. Each fragment is alone in its cell on a clean face, where a film that grows is crowded and rough. Energies are electronic, with no zero-point energy unless they say so. The slab is Ta84N84, with its lowest 98 atoms held, in a cell of 1.96 nm² by 27.5 Å, with a dipole correction. Its k-mesh is 2×2 shifted for structures and 2×2 shifted for energies, which are extrapolated from a Gaussian smearing of 0.2 eV. Each energy had a search for lower electronic states. rev-vdW-DF2's also tested for a magnet, and the other methods have spin only where it found one. Wavenumbers are with the slab held still, so by the reduced mass the stretch of a bond to one of its atoms is too low, by up to about half where that atom is much the lighter. Reactants and products are each at their lowest found, and apart, from runs that aren't among those timed here. For a metal complex that any cycle doses, a whole silane, H2, O2, O3 and N2O, that is only among the forms in which it lands from the gas. Free molecules and solids were relaxed in rev-vdW-DF2 too, in cells and meshes of their own, and each method has one cutoff for them and the slab. Atoms count as bonded within 1.22 times the sum of their covalent radii plus 0.1 Å, and hollows of different stacking aren't told apart.", "search": "The learned potential PET-MAD began 18 scans and 40 guesses with the bonds half made, and refined the lowest, which it also tried at 24 other places. Another learned potential climbed from 32 copies of the lowest tops. DFT tried 4 of the lowest paths, and a lower one may exist. Moves between sites and conformers are taken to be faster than the step. One calculator jumped between all these structures, which is the likely cause of any warning on its trajectory's energy.", "known_errors": ["Against 15 barriers of small molecules on Ru, Rh, Ir and NiAl, derived from measurements (three are those of functionals that match molecular beams, one of them RPBE), the mean absolute error was 0.41 eV (46% of the mean size) in rev-vdW-DF2, 0.50 (55%) in r²SCAN+rVV10, 0.35 (39%) in optB88-vdW and 0.16 (18%) in RPBE. On average rev-vdW-DF2 put the 7 from the gas 0.56 eV (77%) too low, the 5 splittings on the surface 0.29 eV (31%) too low and the 3 recombinations 0.28 eV (22%) too high. In rev-vdW-DF2, 29 differences between them of over 0.2 eV (0.87 on average) were 58% off, and 86% had the right sign. So rev-vdW-DF2 missed our pass mark (0.2 eV and 25%, with differences under 50% off and 85% right in sign). RPBE met it. Trends between faces are barely tested. No measured case had a halogen, a precursor or a large ligand, or was on Mo or a silicide.", "In all 26 whole reactions that were checked against tabulated enthalpies (of metal halides, carbonyls and RuO₄), all four methods put the way from the gaseous precursor to the film too far uphill, by a mean 1.6 to 1.9 eV a molecule (47% to 57% of the mean size). Their spread doesn't show this error, and how it's shared among the steps is unknown.", "A random 162 steps were searched again on PET-MAD alone, about three times as hard and from another seed. In rev-vdW-DF2 its top was over 0.1 eV lower (about 14% of a typical barrier) in 24, and that much higher in 11. Only 10 of the lower ones were converged saddles that lead to the products, and those were at most 0.5 eV lower.", "As a test of the program alone, VASP made r²SCAN+rVV10 single points on the same structures for 1099 steps of smaller fragments without spin. Its barriers differed from our DFT code's by a mean 0.004 eV (0.6% of their mean size), and by at most 0.03."], "outcome": "The top is a saddle that was converged on DFT's forces, with a negative curvature along its mode. DFT relaxations from its two sides gave the structures before and after it. Those could stop at 0.05 eV/Å, so either may be a shelf and no true minimum.", "top_above_the_reactants_eV": {"rev-vdW-DF2": 0.42, "r²SCAN+rVV10": 0.47, "optB88-vdW": 0.39, "RPBE": 0.23, "range": "0.24 eV, 64% of their mean size (0.08 eV without RPBE)"}, "top_above_the_free_molecule_eV": {"rev-vdW-DF2": -4.17, "r²SCAN+rVV10": -4.7, "optB88-vdW": -4.41, "RPBE": -1.83, "range": "2.87 eV, 76% of their mean size (0.53 eV without RPBE)", "signs": "agree"}, "reaction_energy_eV": {"rev-vdW-DF2": -1.35, "r²SCAN+rVV10": -1.41, "optB88-vdW": -1.33, "RPBE": -1.18, "range": "0.23 eV, 17% of their mean size (0.08 eV without RPBE)", "signs": "agree"}, "rates": {"about": "By transition-state theory, at kT/h over the highest in free energy of the top and the two sides, with no tunnelling, diffusion or count of equivalent paths. Where two fragments meet, a constant is per site, and is to be multiplied by both coverages. The adsorbate's atoms vibrate harmonically on a rigid slab, with imaginary modes and those under 50 cm⁻¹ raised to that, which understates the entropy of what is loosely bound.", "°C": [200, 300, 400], "forward": {"rev-vdW-DF2_zero_point_change_to_the_top_eV": 0.01, "rev-vdW-DF2_prefactor_over_the_top_at_300_°C_per_s": "5.0e+12", "log10_rate_constant_per_s": {"rev-vdW-DF2": [8.1, 8.9, 9.5], "r²SCAN+rVV10": [7.6, 8.5, 9.1], "optB88-vdW": [8.4, 9.1, 9.7], "RPBE": [10.1, 10.6, 10.9], "range": [2.5, 2.1, 1.8], "range_without_RPBE": [0.8, 0.6, 0.6]}}, "backward": {"rev-vdW-DF2_zero_point_change_to_the_top_eV": 0.0, "rev-vdW-DF2_prefactor_over_the_top_at_300_°C_per_s": "6.1e+12", "log10_rate_constant_per_s": {"rev-vdW-DF2": [-6.0, -2.7, -0.4], "r²SCAN+rVV10": [-7.1, -3.6, -1.2], "optB88-vdW": [-5.5, -2.3, -0.1], "RPBE": [-2.2, 0.5, 2.3], "range": [4.9, 4.1, 3.5], "range_without_RPBE": [1.6, 1.3, 1.1]}}, "from_the_gas": {"about": "Of an ideal gas that is trapped at every collision, and then either leaves or takes this step, on 15 sites a nm².", "collisions_per_site_and_s_at_10_Pa": [4400.0, 4000.0, 3700.0], "log10_chance_per_collision": {"rev-vdW-DF2": [0.0, 0.0, 0.0], "r²SCAN+rVV10": [0.0, 0.0, 0.0], "optB88-vdW": [0.0, 0.0, 0.0], "RPBE": [0.0, 0.0, 0.0], "range": [0.0, 0.0, 0.0], "range_without_RPBE": [0.0, 0.0, 0.0]}}}, "in_rev-vdW-DF2": {"apart": {"Ta(CH3O)5*": "Ta to 1 N and 4 Ta; O to 1 Ta (×3)", "Ta(CH3O)4*": "Ta to 1 N and 4 Ta; O to 1 Ta (×3)", "CH3O*": "O to 2 Ta"}, "along_the_path": {"before": {"eV_against_the_top_on_the_structures_mesh": -0.36, "parting_Ta1–O21_Å": 2.13, "bonded": "Ta to 1 N and 4 Ta; O to 1 Ta (×3)"}, "top": {"eV_against_the_top_on_the_structures_mesh": 0.0, "parting_Ta1–O21_Å": 2.79, "bonded": "Ta to 1 N and 4 Ta; O to 1 Ta (×3)"}, "after": {"eV_against_the_top_on_the_structures_mesh": -0.43, "parting_Ta1–O21_Å": 4.17, "bonded": "Ta to 1 N and 4 Ta; O to 1 Ta (×2); O to 2 Ta"}}, "at_the_top": {"bonds_to_the_slab_Å": {"Ta1–N(s)": [2.16], "Ta1–Ta(s)": [2.9, 3.15, 3.35, 3.44], "O6–Ta(s)": [2.06], "O11–Ta(s)": [2.15], "O21–Ta(s)": [1.93]}, "own_bonds_Å": {"Ta1–O6": 2.17, "C2–O6": 1.44, "Ta1–O11": 2.13, "C7–O11": 1.44, "Ta1–O16": 1.92, "C12–O16": 1.41, "C17–O21": 1.42, "Ta1–O26": 1.95, "C22–O26": 1.41}, "bader_charge_e": -0.59, "bader_charges_e": {"Ta1": 2.34, "C2": 0.46, "O6": -1.17, "C7": 0.46, "O11": -1.16, "C12": 0.52, "O16": -1.1, "C17": 0.5, "O21": -1.14, "C22": 0.53, "O26": -1.11}, "work_function_eV": {"clean": 4.27, "with_it": 3.54}, "d_band_centre_of_the_bonded_atoms_when_clean_eV": 0.9, "largest_move_of_a_slab_atom_Å": 0.25, "wavenumbers_cm-1": "114i 40 52 75 81 89 103 110 113 132 144 153 164 164 170 178 188 194 206 211 228 241 256 282 301 322 340 351 426 456 469 494 497 966 983 1062 1071 1087 1123 1125 1127 1133 1133 1136 1144 1144 1146 1153 1400 1409 1414 1418 1421 1421 1426 1432 1435 1436 1439 1443 1448 1448 1454 2882 2897 2914 2925 2938 2942 2960 2964 2965 2980 2996 3006 3010 3012 3031", "structure_Å": "Ta1 0.00 0.00 1.49; C2 -2.67 1.49 2.64; H3 -3.71 1.17 2.49; H4 -2.27 1.03 3.55; H5 -2.63 2.58 2.71; O6 -1.89 1.06 1.50; C7 -2.37 -1.86 2.45; H8 -2.59 -2.93 2.38; H9 -1.85 -1.65 3.40; H10 -3.32 -1.30 2.39; O11 -1.51 -1.49 1.36; C12 0.41 2.75 2.92; H13 -0.06 2.40 3.85; H14 -0.27 3.44 2.41; H15 1.34 3.29 3.18; O16 0.74 1.68 2.07; C17 0.60 -3.51 2.33; H18 -0.29 -4.00 1.91; H19 0.35 -3.01 3.28; H20 1.37 -4.28 2.51; O21 1.12 -2.55 1.43; C22 0.99 -0.28 4.45; H23 0.34 -0.05 5.32; H24 1.63 0.59 4.25; H25 1.63 -1.14 4.72; O26 0.20 -0.61 3.33; Ta(s) 0.41 0.65 -1.30; Ta(s) -1.97 -1.74 -0.72; Ta(s) -2.18 1.64 -0.46; Ta(s) 1.30 -2.12 -0.44; N(s) 1.71 -0.16 0.19"}}, "notes": ["Whatever has over nine atoms other than H is in a wider cell than the rest. Each energy is taken against its own cell's clean slab."], "run_times": ["a search for a fragment's poses with the learned potential PET-MAD (194 atoms): 5,226 s on 16 vCPUs (Intel Xeon).", "a search for a step's saddles with the learned potential PET-MAD (194 atoms): 8,520 s on 16 vCPUs (Intel Xeon).", "rev-vdW-DF2 search for a saddle and its ends in our DFT code, with the learned potential PET-MAD choosing the steps, 2 runs (194 atoms): 9,578 to 35,507 s each on 16 vCPUs (Intel Xeon).", "rev-vdW-DF2 relaxation of a slab in our DFT code (168 atoms): 202 s on 16 vCPUs (Intel Xeon).", "a run of our DFT code that needed more memory, 2 runs (168 to 194 atoms): 312 to 742 s each on 16 vCPUs (AMD EPYC, Intel Xeon).", "rev-vdW-DF2 single point on a slab in our DFT code, with a search for lower electronic states, 2 runs (168 to 194 atoms): 890 to 1,128 s each on 32 vCPUs (AMD EPYC, Intel Xeon).", "r²SCAN+rVV10 single point on a slab in our DFT code, with a search for lower electronic states, 2 runs (168 to 194 atoms): 1,000 to 1,085 s each on 16 vCPUs (Intel Xeon).", "optB88-vdW single point on a slab in our DFT code, with a search for lower electronic states, 2 runs (168 to 194 atoms): 195 to 496 s each on 16 vCPUs (AMD EPYC, Intel Xeon).", "RPBE single point on a slab in our DFT code, with a search for lower electronic states, 2 runs (168 to 194 atoms): 160 to 431 s each on 16 vCPUs (AMD EPYC, Intel Xeon).", "rev-vdW-DF2 single point on a slab in our DFT code, with a search for lower electronic states (168 atoms): 192 s on 16 vCPUs (AMD EPYC).", "searches for saddles and their ends with a learned potential, and not DFT (194 atoms): 72 s on one shared H100.", "rev-vdW-DF2 force constants of an adsorbate by finite differences in our DFT code, 5 runs (194 atoms): 3,579 to 12,277 s each on 16 vCPUs (AMD EPYC, Intel Xeon)."]}